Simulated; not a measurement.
{"material": "amorphous SiO₂/largely crystalline HfO₂ with an oxide layer of 75% Sn and 25% Tc", "family": "dipole layers between amorphous silica and largely crystalline hafnia", "design": {"dopant": "Tc", "codopant": "Sn", "share": 75}, "added_cations_1e14_per_cm2": {"Sn": 5.44, "Tc": 1.81}, "method": "Learned potentials made this structure. NEP89 quenched the two films, and PET-MAD relaxed them, and then, with every mass set to 25 u, melted the middle of the stack at 5000 K, held it at 3200 K for 4.5 ps, cooled it to 1400 K in 9 ps and then to 100 K, and relaxed it. r²SCAN at 500 eV (PAW, Γ point, dipole correction) then relaxed it for up to 12 steps, towards 0.12 eV/Å. Atoms tagged 0 stayed where the potentials put them, and those tagged 2 moved as one body. The undoped stacks' and crystalline oxides' values were calculated beforehand in the DFT code, with the same PAW files. A threshold shift is the vacuum step of a blank, which is the same stack with a layer of HfO₂, less this stack's. In trials with Tc alone, no chain of bonds joined the silica to the hafnia in 8 of 11 cells. The shift of such a cell is that of two separate faces with the oxide between them, and not of a bonded gate stack.", "check_against_measurements": "This method missed its check: for six elements, differences between mean shifts were 0.32 V off, where 0.25 was allowed and predicting no change gives 0.44. That supports a large change's direction, and not its size. The other quantities are unchecked. No measured shift was compared for Sn. No measured shift was compared for Tc.", "limits": "There is no silicon channel, gate metal or fixed charge, and the layer was put at the interface by hand. The potentials have no explicit long-range electrostatics. PET-MAD's energies favour large dipoles more than r²SCAN's do, so it probably exaggerates differences between layers. The slab's free faces can set its gap. The melt's height is fixed by an assumed volume for each oxide, which the added thickness mostly repeats.", "note": "This is one small glass. Its step scatters from glass to glass by 0.6 to 1.2 V, depending on the layer, so only the mean of many is a prediction. A state's shares are as the DFT code divides it among the atoms, and another division would give other shares.", "zero_of_the_shifts": "The blank only adds HfO₂ to HfO₂, which should shift nothing, yet its vacuum step lies 0.26 ± 0.05 V from that of the stack with no layer, for an unknown cause. So the zero of these shifts is unsure by about that much, and those from the blank were mostly more negative than the measured ones.", "threshold_shift_of_all_cells_V": {"mean": 0.016, "standard_error": 0.079, "cells": 110, "mean_from_the_stack_with_no_layer": 0.303}, "r2SCAN": {"vacuum_step_hafnia_less_silica_eV": -1.211, "slab_gap_eV": 1.671, "highest_filled_state_shares": {"O": 0.95, "Si": 0.0, "Hf": 0.04, "Sn": 0.0, "Tc": 0.0}, "lowest_empty_state_shares": {"O": 0.5, "Si": 0.0, "Hf": 0.01, "Sn": 0.09, "Tc": 0.39}, "threshold_shift_V": 0.109, "largest_force_left_eV_per_angstrom": 0.466, "dopants": {"Sn": {"effective_coordination_number": 5.11, "oxygen_bond_angstrom": 2.038, "share_of_its_oxygens_on_Si": 0.22, "share_of_its_oxygens_on_Hf": 0.63}, "Tc": {"effective_coordination_number": 3.84, "oxygen_bond_angstrom": 1.708, "share_of_its_oxygens_on_Si": 0.12, "share_of_its_oxygens_on_Hf": 0.12}}, "Si_O_Si_bridges": 44, "oxygens_on_one_Si": 8, "O_O_bonds": 0}, "structure_from_the_learned_potentials": {"cell_angstrom": [10.5, 10.5, 30.0], "elements": "O Si O Si O O Si Si O Si O Si O O O O Si O O O O Si Si O O O Si O O O O O Si O O O O Si O O O O Si O O Si Si Si O O O Si O O Si O O O O O O Si Si O O O O O Si Si Si Si O O O O O Hf O Hf O Hf O O O O Hf O O O Hf O O O Hf Hf O O O O O Hf O O O Hf O O O O O Hf Hf Hf Hf Hf Hf O O Hf O O O O Hf Hf O Hf O O Hf O Hf O O O O Hf Hf Hf O O O O O O O Sn O Sn O Sn Sn O O O O Tc O O Sn O Sn O O O Tc O O O O", "tags": "110001111000001110101000011001101010100010010100000011001001111111111100121211121111221212211211111221221222122112122122212212122222111122121211111111111111111111111111111", "positions_angstrom": [[5.196, 3.114, 17.453], [7.165, 2.382, 11.208], [5.775, 4.204, 5.512], [0.482, 7.724, 6.155], [7.397, 4.171, 7.522], [2.635, 3.398, 9.884], [5.65, 0.022, 10.711], [0.239, 9.179, 12.839], [7.077, 3.649, 12.196], [7.151, 4.893, 6.075], [1.87, 5.605, 8.39], [2.647, 4.184, 8.401], [4.549, 8.046, 6.413], [10.038, 4.964, 7.386], [7.104, 2.716, 9.621], [6.69, 5.441, 10.557], [6.122, 6.745, 9.85], [0.224, 9.252, 5.611], [7.426, 7.729, 9.772], [6.677, 8.81, 7.526], [5.897, 1.421, 11.458], [1.114, 0.074, 6.063], [10.056, 5.0, 5.755], [2.691, 8.866, 8.316], [0.391, 0.531, 7.431], [0.864, 5.146, 12.015], [3.034, 7.141, 14.468], [0.072, 7.45, 7.73], [1.223, 1.496, 5.282], [10.22, 6.077, 9.911], [7.2, 8.32, 18.957], [8.544, 4.627, 5.251], [3.0, 9.858, 9.593], [0.797, 4.043, 5.275], [3.887, 1.179, 15.154], [3.434, 2.932, 5.566], [7.009, 10.231, 9.872], [5.918, 7.465, 7.044], [4.088, 4.281, 7.665], [10.306, 6.548, 5.273], [9.924, 9.101, 14.224], [8.363, 1.619, 7.616], [0.286, 5.98, 8.411], [0.688, 2.181, 11.479], [2.669, 10.062, 6.116], [7.306, 5.229, 12.028], [9.507, 0.617, 8.239], [7.537, 9.067, 8.871], [5.611, 6.534, 8.336], [2.092, 7.518, 6.103], [8.942, 9.605, 8.344], [4.738, 3.371, 6.469], [8.545, 1.763, 11.753], [9.847, 1.247, 9.63], [7.131, 2.637, 8.006], [1.788, 3.089, 7.528], [8.801, 5.823, 12.105], [5.706, 2.26, 7.239], [6.842, 6.506, 6.107], [6.42, 5.813, 13.283], [4.528, 10.424, 9.537], [9.931, 1.179, 11.213], [4.14, 8.29, 11.701], [4.874, 7.201, 10.753], [3.68, 7.72, 13.101], [2.878, 8.853, 10.854], [3.083, 1.882, 12.142], [2.14, 0.717, 9.833], [2.194, 2.07, 10.796], [10.276, 6.249, 11.536], [1.808, 2.898, 5.891], [3.081, 8.616, 6.751], [0.318, 0.057, 19.151], [2.02, 9.052, 24.745], [4.481, 6.083, 18.821], [5.52, 9.049, 24.741], [5.182, 10.484, 17.538], [3.934, 6.903, 20.619], [1.707, 9.878, 13.066], [3.771, 2.652, 24.307], [3.628, 3.622, 19.462], [1.768, 3.983, 18.812], [7.264, 5.501, 19.12], [10.293, 6.901, 16.812], [3.773, 4.122, 22.916], [7.272, 4.12, 22.925], [8.939, 4.167, 19.498], [2.029, 6.608, 24.69], [2.05, 0.242, 21.126], [0.27, 4.124, 22.929], [7.27, 2.647, 24.312], [2.12, 2.637, 17.267], [5.509, 2.767, 20.76], [9.02, 6.608, 24.697], [3.619, 1.926, 20.677], [0.367, 6.648, 20.668], [3.296, 0.839, 18.979], [9.018, 2.759, 20.978], [2.139, 5.574, 21.098], [2.024, 3.8, 24.737], [7.274, 1.395, 22.726], [4.083, 1.578, 17.092], [3.779, 6.65, 22.731], [0.263, 1.398, 22.731], [1.303, 0.35, 15.679], [5.523, 5.239, 23.213], [0.268, 9.37, 22.932], [7.273, 6.648, 22.735], [5.506, 5.496, 21.077], [3.769, 9.37, 22.925], [9.018, 3.799, 24.745], [7.282, 6.922, 20.518], [3.273, 7.101, 17.493], [3.772, 7.901, 24.318], [0.169, 1.54, 20.589], [0.27, 7.903, 24.325], [9.02, 5.24, 23.221], [1.756, 2.788, 20.703], [5.522, 1.356, 24.677], [7.271, 7.9, 24.321], [3.769, 1.395, 22.726], [9.008, 0.181, 21.068], [7.273, 9.367, 22.927], [5.522, 6.606, 24.691], [8.939, 9.541, 19.058], [0.269, 2.652, 24.315], [7.328, 3.027, 19.096], [5.521, 10.484, 23.208], [0.272, 6.65, 22.74], [9.018, 9.051, 24.749], [2.019, 10.487, 23.214], [5.518, 3.798, 24.738], [5.682, 9.614, 19.24], [5.488, 0.264, 20.957], [8.967, 5.502, 21.133], [4.891, 3.494, 14.198], [2.019, 1.36, 24.682], [9.019, 10.487, 23.215], [7.243, 1.653, 20.604], [2.023, 5.24, 23.215], [1.83, 8.641, 17.52], [9.017, 1.357, 24.688], [8.987, 4.523, 17.223], [1.861, 7.966, 20.372], [1.27, 2.66, 14.371], [10.033, 10.178, 11.754], [4.01, 7.448, 15.712], [0.315, 2.022, 16.464], [7.478, 3.761, 15.077], [1.413, 4.476, 13.738], [5.52, 5.393, 16.04], [5.569, 4.218, 19.162], [2.427, 1.016, 13.908], [2.181, 5.514, 17.525], [3.876, 8.509, 19.058], [0.208, 7.717, 12.052], [9.292, 7.918, 20.273], [6.062, 4.588, 14.676], [7.965, 6.547, 15.529], [5.584, 8.048, 20.887], [2.13, 9.668, 19.313], [2.948, 5.511, 14.241], [0.48, 9.01, 15.949], [5.245, 9.475, 11.878], [10.23, 5.017, 14.73], [7.408, 0.351, 19.071], [9.322, 5.737, 16.068], [1.563, 7.654, 14.856], [9.479, 9.376, 17.175], [0.176, 5.333, 19.21], [10.45, 2.799, 18.855]]}, "structure_after_r2SCAN": {"cell_angstrom": [10.5, 10.5, 30.0], "elements": "O Si O Si O O Si Si O Si O Si O O O O Si O O O O Si Si O O O Si O O O O O Si O O O O Si O O O O Si O O Si Si Si O O O Si O O Si O O O O O O Si Si O O O O O Si Si Si Si O O O O O Hf O Hf O Hf O O O O Hf O O O Hf O O O Hf Hf O O O O O Hf O O O Hf O O O O O Hf Hf Hf Hf Hf Hf O O Hf O O O O Hf Hf O Hf O O Hf O Hf O O O O Hf Hf Hf O O O O O O O Sn O Sn O Sn Sn O O O O Tc O O Sn O Sn O O O Tc O O O O", "tags": "110001111000001110101000011001101010100010010100000011001001111111111100121211121111221212211211111221221222122112122122212212122222111122121211111111111111111111111111111", "positions_angstrom": [[5.709, 2.773, 17.314], [7.185, 2.306, 11.191], [5.775, 4.204, 5.512], [0.482, 7.724, 6.155], [7.397, 4.171, 7.522], [2.596, 3.409, 9.885], [5.611, 0.007, 10.737], [0.442, 9.06, 12.815], [7.266, 3.593, 12.144], [7.151, 4.893, 6.075], [1.87, 5.605, 8.39], [2.647, 4.184, 8.401], [4.549, 8.046, 6.413], [10.038, 4.964, 7.386], [7.133, 2.682, 9.619], [6.758, 5.432, 10.569], [6.229, 6.729, 9.812], [0.224, 9.252, 5.611], [7.549, 7.674, 9.689], [6.677, 8.81, 7.526], [5.834, 1.447, 11.424], [1.114, 0.074, 6.063], [10.056, 5.0, 5.755], [2.691, 8.866, 8.316], [0.391, 0.531, 7.431], [0.976, 4.996, 11.915], [3.216, 6.727, 14.259], [0.072, 7.45, 7.73], [1.223, 1.496, 5.282], [10.239, 6.033, 9.91], [7.713, 8.056, 18.843], [8.544, 4.627, 5.251], [2.994, 9.841, 9.607], [0.797, 4.043, 5.275], [4.155, 0.9, 15.02], [3.434, 2.932, 5.566], [6.979, 10.154, 9.938], [5.918, 7.465, 7.044], [4.088, 4.281, 7.665], [10.306, 6.548, 5.273], [10.209, 8.904, 14.236], [8.363, 1.619, 7.616], [0.286, 5.98, 8.411], [0.596, 2.176, 11.506], [2.669, 10.062, 6.116], [7.438, 5.182, 12.002], [9.507, 0.617, 8.239], [7.537, 9.067, 8.871], [5.611, 6.534, 8.336], [2.092, 7.518, 6.103], [8.942, 9.605, 8.344], [4.738, 3.371, 6.469], [8.467, 1.506, 11.742], [9.877, 1.178, 9.654], [7.131, 2.637, 8.006], [1.788, 3.089, 7.528], [8.919, 5.792, 12.121], [5.706, 2.26, 7.239], [6.842, 6.506, 6.107], [6.552, 5.686, 13.302], [4.52, 10.405, 9.534], [9.916, 1.07, 11.237], [4.159, 8.251, 11.648], [5.031, 7.313, 10.68], [3.714, 7.419, 12.903], [2.877, 8.777, 10.812], [2.91, 2.272, 12.297], [2.182, 0.717, 10.0], [2.121, 2.143, 10.829], [10.406, 6.155, 11.529], [1.808, 2.898, 5.891], [3.081, 8.616, 6.751], [0.985, -0.053, 18.823], [2.548, 8.72, 24.574], [5.045, 5.791, 18.644], [6.048, 8.718, 24.57], [5.774, 10.103, 17.286], [4.469, 6.584, 20.455], [1.913, 9.789, 13.053], [4.299, 2.32, 24.136], [4.187, 3.372, 19.393], [2.36, 3.786, 18.73], [7.795, 5.254, 18.934], [10.598, 6.635, 16.709], [4.301, 3.79, 22.745], [7.801, 3.789, 22.754], [9.4, 3.933, 19.276], [2.557, 6.277, 24.518], [2.527, -0.093, 20.933], [0.798, 3.793, 22.757], [7.798, 2.316, 24.14], [2.74, 2.239, 17.319], [6.05, 2.485, 20.632], [9.548, 6.276, 24.525], [4.208, 1.621, 20.53], [0.873, 6.332, 20.513], [3.97, 0.452, 18.855], [9.589, 2.468, 20.725], [2.658, 5.227, 20.846], [2.552, 3.469, 24.566], [7.803, 1.064, 22.554], [4.683, 1.199, 16.912], [4.307, 6.318, 22.56], [0.791, 1.067, 22.559], [1.581, 0.018, 15.706], [6.051, 4.907, 23.042], [0.796, 9.038, 22.76], [7.802, 6.316, 22.563], [6.055, 5.205, 20.894], [4.297, 9.038, 22.753], [9.547, 3.467, 24.574], [7.77, 6.62, 20.391], [3.84, 6.784, 17.279], [4.3, 7.569, 24.146], [0.703, 1.238, 20.507], [0.798, 7.572, 24.153], [9.549, 4.908, 23.05], [2.259, 2.457, 20.468], [6.05, 1.024, 24.506], [7.799, 7.568, 24.15], [4.298, 1.063, 22.554], [9.623, -0.16, 20.855], [7.801, 9.036, 22.755], [6.05, 6.274, 24.519], [9.367, 9.234, 18.988], [0.797, 2.32, 24.144], [7.824, 2.757, 18.939], [6.05, 10.152, 23.037], [0.801, 6.319, 22.568], [9.547, 8.72, 24.578], [2.547, 10.156, 23.042], [6.046, 3.466, 24.566], [6.16, 9.351, 19.071], [5.977, -0.011, 20.8], [9.472, 5.198, 20.948], [5.255, 3.259, 14.202], [2.547, 1.028, 24.51], [9.547, 10.156, 23.043], [7.743, 1.394, 20.462], [2.552, 4.909, 23.044], [2.322, 8.312, 17.373], [9.545, 1.025, 24.517], [9.423, 4.188, 17.045], [2.369, 7.66, 20.226], [1.354, 2.416, 14.581], [10.183, 10.107, 11.812], [4.294, 7.062, 15.406], [1.057, 1.213, 17.136], [7.869, 3.67, 14.934], [1.624, 4.014, 13.463], [5.824, 5.144, 16.077], [6.096, 3.945, 18.968], [2.566, 0.912, 13.946], [2.734, 5.229, 17.399], [4.401, 8.172, 18.869], [0.394, 7.623, 12.002], [9.829, 7.614, 20.12], [6.367, 4.41, 14.665], [8.238, 6.29, 15.481], [6.08, 7.757, 20.726], [2.712, 9.324, 19.162], [3.131, 5.112, 14.0], [0.822, 8.566, 15.872], [5.127, 9.535, 11.942], [10.513, 4.897, 14.516], [7.889, 0.083, 18.956], [9.631, 5.468, 15.915], [1.786, 7.265, 14.725], [9.973, 9.274, 17.13], [0.685, 4.987, 19.059], [10.887, 2.489, 18.479]]}, "run_times": ["melt and quench of 2 cells with the learned potential PET-MAD, 64 runs (171 atoms): 4,347 to 7,940 s each on 4 vCPUs (AMD EPYC).", "r²SCAN relaxation, 126 runs (171 atoms): 133 to 1,594 s each on 16 vCPUs (AMD EPYC, Intel Xeon).", "HSE06 single point, 4 runs (171 atoms): 742 to 1,314 s each on 16 vCPUs (AMD EPYC)."]}